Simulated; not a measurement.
{"formula": "ScRu2", "space_group": "P6_3/mmc", "property": "electric field gradients and quadrupole couplings", "method": {"name": "r²SCAN", "program": "dft", "known_error": "In our tests on 74 crystals, 83 quadrupole couplings of various elements lay typically 10% from the measured ones, and within 25% four times in five, though small ones can be far off."}, "notes": ["The gradients are for atoms at rest. Vzz is the tensor's principal value of largest size. A coupling is the size of eQVzz/h, for the isotope's tabulated quadrupole moment Q (Stone, IAEA, INDC(NDS)-0833, 2021). A site's number counts its element's sites in the structure's order."], "caution": "Some of these results are doubtful; see the notes after them.", "structure": {"cell": {"a": 5.096, "c": 8.607}, "sites": [["Sc", "4f", "1/3", "2/3", 0.0682], ["Ru", "2a", 0, 0, 0], ["Ru", "6h", 0.828, 0.656, 0.25]], "relaxed_in": "r²SCAN", "starting_structure": "a calculated one from the Materials Project"}, "values": {"sites": {"Sc": {"Vzz_1e21_V_per_m2": 0.13, "asymmetry": 0.0, "Vzz_axis": "along c (towards a neighbouring Sc)", "isotope": "45Sc", "quadrupole_coupling_size_MHz": 0.673, "highest_NQR_line_MHz": 0.144}, "Ru1": {"Vzz_1e21_V_per_m2": -7.22, "asymmetry": 0.0, "isotope": "101Ru", "quadrupole_coupling_size_MHz": 80.3, "highest_NQR_line_MHz": 24.1}, "Ru2": {"Vzz_1e21_V_per_m2": 1.55, "asymmetry": 0.08, "isotope": "101Ru", "quadrupole_coupling_size_MHz": 17.2, "highest_NQR_line_MHz": 5.17}}}, "ground_state": {"method": "r²SCAN", "program": "dft", "energy_above_hull_meV_per_atom": 0, "magnetic_order": "none"}, "notes_on_the_results": {"notes": ["At Ru1 and Ru2, a coarser mesh of k-points may change the gradient by up to a quarter, or by 0.04 × 10²¹ V/m² where it is small."]}, "run_times": {"this_property": ["r²SCAN single point with electric field gradients (12 atoms, 1,352 k-points): 8 s on 16 vCPUs (AMD EPYC).", "r²SCAN single point with electric field gradients (12 atoms, 600 k-points): 16 s on 4 vCPUs (AMD EPYC).", "Together these used 3.2 vCPU-minutes."]}}